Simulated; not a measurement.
{"formula": "Fe2Al9Si4O24", "space_group": "C2/m", "property": "lattice thermal conductivity", "of": {"temperature_K": 300}, "method": {"name": "harmonic phonons by finite displacements in r²SCAN+U", "program": "Our DFT code for the forces and phonopy 4.13 for the interpolation, with our own scripts for the force constants and sums", "known_error": "In our tests of r²SCAN, 11 of 136 crystals with a measured structure had an imaginary mode, and in 7 crystals whose lowest mode was at 20i to 73i cm⁻¹, VASP's lay within 9 cm⁻¹ of it."}, "notes": ["Wavevectors q are in the reciprocal axes of the conventional cell.", "The remaining notes are on the crystal's structure and ground state.", "In our tests on oxides, the gap in r²SCAN with a U missed measured ones by 0.5 eV on average, and was about as often too wide as too narrow.", "r²SCAN+U can choose the wrong magnetic order, or give one to a crystal that really has none."], "caution": "Some of these results are doubtful; see the notes after them.", "structure": {"cell": {"a": 7.791, "b": 16.629, "c": 5.648, "beta": 90.62}, "sites": [["Fe", "4i", 0.3839, 0, 0.2557], ["Al", "2a", 0, 0, 0], ["Al", "4g", 0, 0.3238, 0], ["Al", "4h", 0, 0.3233, 0.5], ["Al", "8j", 0.2394, 0.087, 0.7369], ["Si", "8j", 0.133, 0.1646, 0.2429], ["O", "4i", 0.2333, 0, 0.9664], ["O", "4i", 0.2629, 0, 0.537], ["O", "8j", 0.0004, 0.088, 0.768], ["O", "8j", 0.0214, 0.2485, 0.25], ["O", "8j", 0.0213, 0.3986, 0.2482], ["O", "8j", 0.2439, 0.3384, 0.9887], ["O", "8j", 0.2465, 0.339, 0.5183]], "relaxed_in": "r²SCAN+U (U = 2.5 eV on Fe)", "starting_structure": "a calculated one from the Alexandria database"}, "values": {"conductivity_W_per_m_K": null}, "ground_state": {"method": "r²SCAN+U", "program": "our DFT code", "energy_above_hull_meV_per_atom": 13, "magnetic_order": "antiferromagnetic"}, "notes_on_the_results": {"notes": ["No conductivity was calculated, since the Boltzmann equation needs every phonon to be real.", "With so small a gap the electrons are smeared by 0.15 eV, as a metal's are, which can put some of them across it.", "There are imaginary modes at 6 of the 6 wavevectors that were calculated. The lowest calculated mode is 371i cm⁻¹ at q = (1/2, 1/2, 1/2). It has 83% of its kinetic energy on O and 10% on Al. O moves furthest. So the crystal, as calculated, would distort at 0 K."]}, "run_times": {"this_property": ["Our DFT code, r²SCAN+U single point, 285 runs (spin-polarised): from 4.6 min (78 atoms, 64 k-points) to 57 min (156 atoms, 32 k-points) on 16 vCPUs, summing to 105 h.", "phonopy, phonon spectrum and thermal properties from given force constants (39 atoms): 5 s on 4 vCPUs (Intel Xeon).", "phonopy, phonon density of states from given force constants (39 atoms): 2 s on 4 vCPUs (Intel Xeon).", "Together these used 1682 vCPU-hours."]}}